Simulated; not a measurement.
{"formula": "Cu2Zn6Al", "space_group": "C2/m", "property": "relaxed structure and formation energy", "method": {"name": "r²SCAN", "program": "dft", "known_error": "On alloys and other crystals with few anions or none in our tests, it missed measured formation enthalpies by 0.05 eV per atom and volumes by 1.5% on average. Its competing phases and elements may have used any of our builds. Put on one zero, their energies agreed within 0.13 meV per atom in nine of ten, but about one magnetic run in fifty ended in another state."}, "notes": ["The hull is built from a list of measured and predicted phases of these elements, in the same method. Most of those were relaxed by a learned potential and then loosely by DFT, which in a few left the potential's cell as it was.", "In our tests the cohesive energies of 22 transition metals missed by 0.4 eV per atom on average, and a compound carries its elements' errors in proportion.", "The states at the Fermi level are averaged over about 0.1 eV.", "A label such as Zn1 counts that element's sites, in the structure's order.", "The formation energy is relative to fcc Cu, hcp Zn and fcc Al.", "Our list of phases has no other structure of this formula, so none was compared."], "values": {"formation_energy_eV_per_atom": -0.026, "energy_above_hull_meV_per_atom": 72, "cohesive_energy_eV_per_atom": 2.27, "band_gap_eV": 0.0, "states_at_fermi_level_per_eV_per_atom": 0.27, "unenhanced_sommerfeld_coefficient_mJ_per_K2_per_mol_of_atoms": 0.64, "density_g_per_cm3": 7.44, "volume_Å3_per_atom": 13.55, "magnetic_order": "none", "dimensions_of_bonding": 3, "is_polar": false, "nearest_neighbours_Å": {"Cu–Al": 2.57, "Cu–Zn": 2.61, "Zn–Zn": 2.61}, "neighbours": {"Cu": "2 Al at 2.57 Å, 8 Zn at 2.61 to 2.77 Å and 2 Cu at 2.68 Å [cuboctahedron]", "Zn1": "9 Zn at 2.63 to 2.80 Å, 2 Cu at 2.66 Å and 1 Al at 2.70 Å [cuboctahedron]", "Zn2": "3 Cu (2 at 2.61 and 1 at 2.77 Å) and 9 Zn at 2.62 to 2.80 Å [cuboctahedron]", "Zn3": "7 Zn (2 at 2.61, 1 at 2.62 and 4 at 2.68 Å), 3 Cu (2 at 2.66 and 1 at 2.72 Å) and 2 Al at 2.79 Å [cuboctahedron]", "Al": "4 Cu at 2.57 Å, 2 Al at 2.68 Å and 6 Zn (2 at 2.70 and 4 at 2.79 Å) [cuboctahedron]"}, "lowest_mixture_of_other_formulas": [{"formula": "CuZn7", "space_group": "P-6m2", "share_of_atoms": 0.571, "formation_energy_eV_per_atom": -0.048, "structure_is_from": "Alexandria"}, {"formula": "Cu3ZnAl4", "space_group": "R-3m", "share_of_atoms": 0.222, "formation_energy_eV_per_atom": -0.21, "structure_is_from": "our own calculations"}, {"formula": "Cu17Zn35", "space_group": "P1", "share_of_atoms": 0.206, "formation_energy_eV_per_atom": -0.115, "structure_is_from": "the Materials Project"}], "energy_above_that_mixture_meV_per_atom": 72}, "structure": {"cell": {"a": 11.685, "b": 2.682, "c": 8.106, "beta": 106.32}, "sites": [["Cu", "4i", 0.3373, 0, 0.7843], ["Zn", "4i", 0.0063, 0, 0.3356], ["Zn", "4i", 0.3274, 0, 0.4393], ["Zn", "4i", 0.3287, 0, 0.1166], ["Al", "2a", 0, 0, 0]], "relaxed_in": "r²SCAN", "before_relaxation": {"source": "a calculated one from the Alexandria database", "space_group": "C2/m", "cell": {"a": 11.045, "b": 3.071, "c": 7.888, "beta": 103.54}, "sites": [["Cu", "4i", 0.3384, 0, 0.7837], ["Zn", "4i", 0.0069, 0, 0.3367], ["Zn", "4i", 0.3272, 0, 0.4395], ["Zn", "4i", 0.3279, 0, 0.1132], ["Al", "2a", 0, 0, 0]]}}, "notes_on_the_results": {"notes": ["DFT reaches this structure both by itself and after a learned potential has taken the relaxation's first steps. No distortion of lower symmetry was looked for, except any that an order of spins or orbitals brings, so the crystal may be unstable against one.", "No lower state came from starting with parallel spins."]}, "run_times": {"relaxation_and_ground_state": ["The learned potential PET-MAD, first guess at the structure, which DFT may not use (9 atoms): 19 s on 4 vCPUs (AMD EPYC).", "r²SCAN single point, 4 runs (9 atoms): from 16 s to 20 s (both of those: 80 k-points, spin-polarised) on 4 vCPUs (Intel Xeon), summing to 74 s.", "r²SCAN single point, 6 runs (9 atoms): from 7 s (324 k-points, spin-polarised, light settings) to 11 s (800 k-points) on 16 vCPUs, summing to 53 s.", "r²SCAN relaxation, 5 runs (9 atoms): from 18 s (800 k-points, 8 steps) to 44 s (405 k-points, 10 steps) on 16 vCPUs, summing to 2.1 min.", "r²SCAN relaxation (9 atoms, 120 k-points, 7 steps): 29 s on 4 vCPUs (Intel Xeon).", "r²SCAN single point with band energies (9 atoms, 400 k-points, bands at 514 k-points): 13 s on 16 vCPUs (AMD EPYC).", "Together these used 59 vCPU-minutes."]}}